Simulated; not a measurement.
{"formula": "Ca2Ti6O11N2", "space_group": "Cm", "property": "band gap under pressure", "method": {"name": "r²SCAN, from cells of slightly less and more volume with the shape and atoms relaxed, at 0 K", "program": "dft", "known_error": "In our tests of r²SCAN on nine mostly stiff crystals without moments, the gap's dE/d ln V was on average 1.0 eV from the measured one and its dE/dP 7 meV per GPa, though a soft crystal's error per GPa can be many times that."}, "notes": ["The remaining notes are on the crystal's structure and ground state.", "The gap in r²SCAN is typically 20 to 30% too narrow, by our tests."], "caution": "Some of these results are doubtful; see the notes after them.", "structure": {"cell": {"a": 14.661, "b": 3.775, "c": 9.388, "beta": 100.9}, "sites": [["Ca", "2a", 0, 0, 0], ["Ca", "2a", 0.0892, 0, 0.5492], ["Ti", "2a", 0.3126, 0, 0.0706], ["Ti", "2a", 0.3659, 0, 0.4014], ["Ti", "2a", 0.4115, 0, 0.7241], ["Ti", "2a", 0.66, 0, 0.8961], ["Ti", "2a", 0.6923, 0, 0.2547], ["Ti", "2a", 0.7743, 0, 0.5946], ["O", "2a", 0.1782, 0, 0.9318], ["O", "2a", 0.232, 0, 0.2485], ["O", "2a", 0.3848, 0, 0.939], ["O", "2a", 0.4098, 0, 0.2272], ["O", "2a", 0.4727, 0, 0.5437], ["O", "2a", 0.5361, 0, 0.8368], ["O", "2a", 0.5957, 0, 0.1082], ["O", "2a", 0.6475, 0, 0.4215], ["O", "2a", 0.6784, 0, 0.7071], ["O", "2a", 0.7762, 0, 0.0663], ["O", "2a", 0.8329, 0, 0.3979], ["N", "2a", 0.2917, 0, 0.5701], ["N", "2a", 0.8865, 0, 0.7345]], "relaxed_in": "r²SCAN", "starting_structure": "a calculated one from the Alexandria database"}, "values": {"gap_slope_with_pressure_meV_per_GPa": 7.8, "gap_slope_with_log_volume_eV": -1.0, "least_direct_gap_slope_with_log_volume_eV": -0.56, "hydrostatic_bulk_modulus_GPa": 129}, "ground_state": {"method": "r²SCAN", "program": "dft", "energy_above_hull_meV_per_atom": 69, "band_gap_eV": 2.07, "magnetic_order": "none"}, "notes_on_the_results": {"notes": ["With 2% less and more volume (steps of 0.02 in ln V), and the shape and atoms relaxed, the pressure changes by +2.73 and −2.43 GPa, which is a bulk modulus of 129 GPa. Each 1% of volume changes a by 0.57%, b by 0.14% and c by 0.33%, and the angles too.", "The r²SCAN gap changes by +19 meV when squeezed and by −21 meV when stretched, so dE/d ln V is −1.00 eV and dE/dP is 7.8 meV per GPa.", "The least direct gap changes by +11 meV when squeezed and by −12 meV when stretched, so its dE/d ln V is −0.56 eV and its dE/dP is 4.3 meV per GPa.", "A slope of under 1 eV in the volume is within the method's error, so even its sign is unsure.", "The remaining notes are on the crystal's structure and ground state.", "Learned potentials relaxed some other structures of this formula and put them higher, and DFT didn't calculate them, so one may still be lower."]}, "run_times": {"this_property": ["r²SCAN relaxation in a fixed cell, 9 runs (21 atoms, 144 k-points): from 28 s (4 steps) to 1.7 min (7 steps) on 16 vCPUs, summing to 6.9 min.", "r²SCAN single point with band energies, 3 runs (21 atoms): from 9 s (48 k-points, bands at 32 k-points) to 20 s (36 k-points, bands at 62 k-points) on 16 vCPUs (AMD EPYC), summing to 40 s.", "Together these used 2.0 vCPU-hours."]}}